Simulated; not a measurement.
{"fragment": "C", "formula": "C", "face": "β-Mo₂N(001)", "about": "Part of a network of reactions for the thermal atomic layer deposition of Mo2N on itself. The slab was cut from the crystal at rev-vdW-DF2's lattice (a = 4.244, c = 7.987 Å), and is 10.3 Å thick, with its lowest 67% of atoms held and Mo and N outermost. In rev-vdW-DF2 it had the lowest surface energy of 12 endings with the film's own formula, of 8 low-index faces that aren't polar, each in its smallest cell. In rev-vdW-DF2's tests of this slab with Cl, CO and an adatom, a finer k-mesh than the energies' moved an energy of adsorption by up to 0.03 eV (1.3%), a wider cell (where the site was the same) by 0.01 eV (0.4%), and more held layers by 0.01 eV (0.6%), where the percentages are of those energies' mean size. In rev-vdW-DF2 3.5% of the bulk crystal's phonon modes are imaginary, down to 125i cm⁻¹, so it may distort, though this slab didn't. By that functional's static energies this ending would take up more N wherever the film is stable, so a lone fragment here binds to a face that would probably be partly covered. Vibrations are taken on a rigid slab, so by the reduced mass the stretch of a bond to one of its N, other than H's, can be a quarter or more too low. The film is taken to be this form of the crystal, though it may grow in another, or be amorphous.", "method": "Plane-wave PAW DFT. rev-vdW-DF2 made the structures and vibrations, from starts that learned potentials proposed, and r²SCAN+rVV10, optB88-vdW and RPBE are single points on those structures. optB88-vdW is close kin to rev-vdW-DF2, so their agreement shows little, and RPBE has no dispersion, so it binds large fragments too weakly. A star marks what is adsorbed. Each fragment is alone in its cell on a clean face, where a film that grows is crowded and rough. Energies are electronic, with no zero-point energy unless they say so. The slab is Mo72N36, with its lowest 72 atoms held, in a cell of 1.08 nm² by 25 Å, with a dipole correction. Its k-mesh is 2×2 shifted for structures and 3×3 shifted for energies, which are extrapolated from a Gaussian smearing of 0.2 eV. Each energy had a search for lower electronic states. rev-vdW-DF2's also tested for a magnet, and the other methods have spin only where it found one. Free molecules and solids were relaxed in rev-vdW-DF2 too, in cells and meshes of their own, and each method has one cutoff for them and the slab. Atoms count as bonded within 1.22 times the sum of their covalent radii plus 0.1 Å, and hollows of different stacking aren't told apart. Wavenumbers are with the slab held still, so by the reduced mass the stretch of a bond to one of its atoms is too low, by up to about half where that atom is much the lighter.", "search": "The learned potential PET-MAD relaxed 32 starts, which were made by docking it at random sites. Another learned potential relaxed 48 more starts. DFT relaxed 2 of the proposed structures.", "known_errors": ["Against 9 binding energies of H, O and small molecules on Ru, Rh and Ir, derived from measurements, the mean absolute error was 0.33 eV (29% of the mean size) in rev-vdW-DF2, 0.49 (43%) in r²SCAN+rVV10, 0.33 (29%) in optB88-vdW and 0.29 (25%) in RPBE. In rev-vdW-DF2, all of them were too strong. RPBE's error is mostly that of NH₃ and two alkanes, which it binds too weakly or not at all. In rev-vdW-DF2, 7 differences between them of over 0.2 eV (0.61 on average) were 25% off, and 100% had the right sign. So rev-vdW-DF2 missed our pass mark (0.2 eV and 25%, with differences under 50% off and 85% right in sign). Trends between faces are barely tested. No measured case had a halogen, a precursor or a large ligand, or was on Mo or a compound.", "A random 75 early fragments were searched again, about three times as hard and from another seed. In rev-vdW-DF2 that found a state over 0.1 eV lower (3% of a mean formation energy) in 6 of them, by at most 0.8 eV. The larger ones among them had had about 50 to 65 starts on PET-MAD, where later ones have 112."], "formation_energy_eV": {"reaction": "CH4(g) → C* + 2 H2(g)", "rev-vdW-DF2": 0.55, "r²SCAN+rVV10": 0.73, "optB88-vdW": 0.62, "RPBE": 0.98, "range": "0.43 eV, 60% of their mean size (0.18 eV without RPBE)", "signs": "agree"}, "in_rev-vdW-DF2": {"bonded": "C to 5 Mo", "bonds_to_the_slab_Å": {"C1–Mo(s)": [2.09, 2.09, 2.12, 2.12, 2.4]}, "bader_charge_e": -1.26, "work_function_eV": {"clean": 4.15, "with_it": 4.22}, "d_band_centre_of_the_bonded_atoms_when_clean_eV": -0.33, "largest_move_of_a_slab_atom_Å": 0.13, "wavenumbers_cm-1": "377 513 598", "poses_and_their_eV_above_it_on_the_structures_mesh": [["C to 5 Mo", 0.0], ["C to 5 Mo and 1 N", 0.97]], "structure_Å": "C1 0.00 0.00 0.27; Mo(s) 0.00 0.00 -2.12; Mo(s) -1.46 -1.45 -0.23; Mo(s) 1.46 1.45 -0.23; Mo(s) -1.42 1.44 -0.24; Mo(s) 1.42 -1.44 -0.24"}, "run_times": ["a search for a fragment's poses with the learned potential PET-MAD (109 atoms): 151 s on 16 vCPUs (Intel Xeon).", "relaxations with a learned potential, and not DFT (109 atoms): 6 s on one shared H100.", "rev-vdW-DF2 relaxation of a slab, 3 runs (108 to 109 atoms): 56 to 107 s each on 16 vCPUs (AMD EPYC, Intel Xeon).", "rev-vdW-DF2 single point on a slab, with a search for lower electronic states, 3 runs (108 to 109 atoms): 35 to 968 s each on 16 vCPUs (AMD EPYC, Intel Xeon).", "r²SCAN+rVV10 single point on a slab, with a search for lower electronic states, 2 runs (108 to 109 atoms): 332 to 421 s each on 16 vCPUs (Intel Xeon).", "optB88-vdW single point on a slab, with a search for lower electronic states, 2 runs (108 to 109 atoms): 53 to 247 s each on 16 vCPUs (AMD EPYC, Intel Xeon).", "RPBE single point on a slab, with a search for lower electronic states, 2 runs (108 to 109 atoms): 105 to 180 s each on 16 vCPUs (Intel Xeon).", "rev-vdW-DF2 force constants of an adsorbate by finite differences in the DFT code (109 atoms): 95 s on 16 vCPUs (AMD EPYC)."]}